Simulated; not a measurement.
{"material": "amorphous Ga₀.₉Ti₀.₁O₁.₁₃N₀.₂₈ on Ge", "family": "amorphous insulators on silicon, germanium and other cubic channels", "design": {"channel": "Ge", "host": "Ga", "guest": "Ti", "share": 0.1, "nitrogen": 0.2}, "what": "one cell of amorphous Ga₀.₉Ti₀.₁O₁.₁₃N₀.₂₈", "formula": "Ga46Ti5N14O58", "method": "Quenched from the melt with the learned potential PET-MAD, which also gave the vibrations, and relaxed with its cell in r²SCAN (our DFT code). The gap with vibrations is from one snapshot, so its difference from the gap at rest is noisy. A gap is at Γ. It passes over one filled level for every 20 anions, and up to as many empty ones that are spread over fewer than ten atoms. The optical permittivity is from r²SCAN in VASP.", "check_against_measurements": {"summary": "This method failed its check, against internal photoemission from one group on 12 channels and photoemission from seven groups on silicon. Between channels, a change in the insulator's conduction edge over the channel's valence edge was 0.68 eV off (root mean square), where 0.5 was allowed and predicting no change gives 0.70. A change of insulator was 0.69 eV off for electrons, against 0.64, and 0.87 for holes, against 0.92. Without silica, both were about twice as far off as predicting no change. Against internal photoemission, the conduction edges of insulators other than silica lay 0.5 eV too low on silicon, on average, and 0.5 eV too high on germanium. Barriers for holes were 0.7 eV too high on average, and Al₂O₃'s and HfO₂'s on silicon 0.9 to 2.3 eV too high. Nine of the alloy channels weren't compared, SiGe among them. The channel's gap, which the barrier for electrons subtracts, is unchecked, as are the density, the permittivity and the bonds.", "properties": {}}, "caveats": ["By our own rule, a cell is partly crystallised if its cations' strongest Bragg peak is over half a perfect crystal's. Glassy ones have 0.15 to 0.4 of it, and some lie between.", "The hybrid's gaps of these glasses can miss those of real films by about 2 eV either way. Silica's is 9.9 eV against a measured 8.9 (Afanas'ev and Stesmans, 2000)."], "quench_ps": 14.4, "partly_crystallised": false, "density_g_cm3": 5.185, "optical_permittivity_zz": 4.137, "gap_ev": {"r2scan": 2.704, "hse06": 3.706, "dielectric_dependent_pbe0": 4.362, "dielectric_dependent_pbe0_with_vibrations": 4.06}, "cations": {"Ga": {"anions_around": 4.457, "median_bond_angstrom": 1.907}, "Ti": {"anions_around": 5.4, "median_bond_angstrom": 1.949}}, "largest_force_left_ev_angstrom": 0.041, "structure_from_learned_potential": {"lattice_angstrom": [[11.382, 0.0, 0.0], [0.0, 11.382, 0.0], [0.0, 0.0, 11.382]], "sites_fractional": [["Ti", 0.7772, 0.0443, 0.5501], ["O", 0.0611, 0.1957, 0.4825], ["N", 0.9408, 0.0798, 0.9286], ["O", 0.4053, 0.4212, 0.9552], ["O", 0.2379, 0.4583, 0.1148], ["O", 0.5216, 0.1944, 0.0551], ["O", 0.6199, 0.537, 0.3513], ["Ga", 0.8466, 0.4743, 0.6736], ["N", 0.7678, 0.5832, 0.1102], ["Ti", 0.6734, 0.9983, 0.1825], ["O", 0.6006, 0.0035, 0.5215], ["N", 0.2935, 0.0225, 0.1183], ["N", 0.6985, 0.4515, 0.6096], ["N", 0.3635, 0.6147, 0.7426], ["Ga", 0.7544, 0.3335, 0.8763], ["O", 0.397, 0.3309, 0.7279], ["Ga", 0.3605, 0.7248, 0.3322], ["Ga", 0.2314, 0.705, 0.7977], ["Ti", 0.9955, 0.3667, 0.4153], ["Ga", 0.7628, 0.4916, 0.265], ["O", 0.8737, 0.6417, 0.655], ["Ga", 0.5221, 0.6791, 0.7266], ["Ga", 0.3945, 0.9189, 0.7859], ["Ga", 0.3982, 0.4817, 0.1247], ["Ga", 0.3825, 0.349, 0.5594], ["Ti", 0.6197, 0.5702, 0.9929], ["Ga", 0.1733, 0.1306, 0.1479], ["O", 0.0463, 0.7242, 0.4706], ["O", 0.3677, 0.7975, 0.1759], ["Ga", 0.0841, 0.826, 0.2492], ["Ga", 0.7076, 0.8719, 0.9188], ["Ga", 0.3112, 0.1823, 0.7356], ["O", 0.2161, 0.7154, 0.9575], ["O", 0.3672, 0.1645, 0.8999], ["Ga", 0.0751, 0.6806, 0.0362], ["Ga", 0.2226, 0.1134, 0.4602], ["Ga", 0.5469, 0.3823, 0.3338], ["O", 0.1738, 0.9735, 0.549], ["O", 0.0966, 0.6504, 0.23], ["O", 0.0962, 0.6312, 0.7375], ["Ga", 0.6145, 0.554, 0.5116], ["O", 0.0371, 0.5153, 0.0318], ["Ga", 0.3574, 0.9495, 0.2611], ["N", 0.7582, 0.1402, 0.136], ["Ga", 0.7842, 0.7527, 0.1459], ["O", 0.3445, 0.573, 0.2856], ["Ga", 0.1007, 0.1317, 0.8981], ["N", 0.9862, 0.3917, 0.6141], ["O", 0.8059, 0.8736, 0.5241], ["N", 0.6129, 0.7038, 0.5785], ["Ga", 0.4815, 0.7968, 0.0644], ["Ga", 0.3465, 0.4627, 0.811], ["O", 0.297, 0.7179, 0.4949], ["Ga", 0.0179, 0.2205, 0.6377], ["Ga", 0.7599, 0.7576, 0.6308], ["O", 0.7146, 0.8651, 0.2701], ["O", 0.7499, 0.1998, 0.502], ["O", 0.821, 0.4842, 0.843], ["O", 0.5961, 0.5951, 0.8407], ["Ga", 0.1375, 0.9708, 0.7173], ["O", 0.721, 0.0447, 0.7113], ["O", 0.3892, 0.8818, 0.9465], ["Ga", 0.2294, 0.8899, 0.0163], ["Ga", 0.5152, 0.1138, 0.4292], ["O", 0.5911, 0.9872, 0.9014], ["O", 0.6098, 0.2456, 0.8214], ["O", 0.2573, 0.8508, 0.7285], ["O", 0.1302, 0.42, 0.3585], ["Ga", 0.1949, 0.5226, 0.2576], ["Ga", 0.879, 0.5083, 0.998], ["O", 0.2391, 0.455, 0.5899], ["O", 0.9276, 0.2542, 0.3115], ["O", 0.6412, 0.395, 0.9961], ["O", 0.5277, 0.956, 0.1252], ["O", 0.8997, 0.7491, 0.2732], ["Ga", 0.897, 0.1834, 0.0616], ["O", 0.2984, 0.2088, 0.5651], ["O", 0.8469, 0.2564, 0.7691], ["Ga", 0.7666, 0.1964, 0.3131], ["O", 0.4537, 0.5015, 0.5253], ["Ga", 0.5813, 0.089, 0.7783], ["N", 0.0775, 0.8462, 0.087], ["O", 0.0072, 0.0859, 0.1485], ["Ga", 0.0015, 0.1041, 0.3395], ["O", 0.2281, 0.8501, 0.3292], ["O", 0.1767, 0.9872, 0.8944], ["O", 0.3699, 0.0585, 0.3846], ["Ga", 0.6474, 0.2721, 0.1192], ["O", 0.4307, 0.0617, 0.7126], ["Ga", 0.1689, 0.8249, 0.4846], ["O", 0.922, 0.0787, 0.6352], ["N", 0.5159, 0.2799, 0.4724], ["Ga", 0.9774, 0.6319, 0.3616], ["N", 0.6935, 0.339, 0.2629], ["O", 0.8377, 0.052, 0.3826], ["Ga", 0.4319, 0.0596, 0.0234], ["O", 0.4878, 0.6074, 0.0762], ["O", 0.8675, 0.335, 0.0116], ["N", 0.8953, 0.4932, 0.3675], ["O", 0.6253, 0.754, 0.0049], ["N", 0.1394, 0.1502, 0.7385], ["O", 0.9435, 0.6903, 0.9329], ["O", 0.017, 0.8639, 0.7445], ["O", 0.1629, 0.1359, 0.307], ["Ga", 0.1483, 0.4017, 0.9939], ["Ga", 0.4834, 0.2833, 0.9231], ["Ga", 0.6538, 0.3099, 0.5623], ["Ga", 0.8533, 0.8816, 0.3655], ["O", 0.1362, 0.2396, 0.0214], ["Ga", 0.1101, 0.4727, 0.6886], ["O", 0.4507, 0.3624, 0.2114], ["N", 0.8008, 0.8949, 0.0574], ["Ga", 0.9551, 0.9504, 0.0403], ["O", 0.4673, 0.8374, 0.3817], ["O", 0.6144, 0.101, 0.301], ["Ti", 0.9505, 0.7286, 0.7785], ["Ga", 0.8575, 0.0974, 0.7874], ["Ga", 0.5374, 0.8507, 0.5264], ["O", 0.1848, 0.4251, 0.8357], ["O", 0.5027, 0.8398, 0.7003], ["Ga", 0.3274, 0.5889, 0.5778], ["O", 0.7831, 0.8063, 0.7873], ["O", 0.0113, 0.9347, 0.3464]]}, "structure_after_r2scan": {"lattice_angstrom": [[11.823, -0.081, -0.144], [-0.081, 11.335, 0.171], [-0.144, 0.171, 10.926]], "sites_fractional": [["Ti", 0.7963, 0.0454, 0.5631], ["O", 0.0293, 0.2102, 0.4725], ["N", 0.9453, 0.0972, 0.9373], ["O", 0.4146, 0.4002, 0.9418], ["O", 0.2549, 0.4687, 0.1116], ["O", 0.5272, 0.1991, 0.0287], ["O", 0.6223, 0.5267, 0.3554], ["Ga", 0.8495, 0.4828, 0.6542], ["N", 0.7738, 0.5869, 0.1115], ["Ti", 0.6761, 0.0008, 0.1777], ["O", 0.5832, 0.9989, 0.554], ["N", 0.2948, 0.0264, 0.121], ["N", 0.7003, 0.446, 0.6203], ["N", 0.3513, 0.612, 0.7423], ["Ga", 0.7837, 0.3633, 0.8844], ["O", 0.3863, 0.328, 0.7255], ["Ga", 0.3608, 0.7342, 0.3304], ["Ga", 0.2226, 0.6943, 0.7982], ["Ti", 0.9905, 0.3656, 0.3977], ["Ga", 0.7601, 0.4912, 0.2686], ["O", 0.8726, 0.6502, 0.6337], ["Ga", 0.505, 0.6714, 0.7286], ["Ga", 0.3683, 0.91, 0.7721], ["Ga", 0.408, 0.4343, 0.1062], ["Ga", 0.4049, 0.3368, 0.5534], ["Ti", 0.6233, 0.571, 0.0026], ["Ga", 0.1764, 0.1279, 0.1549], ["O", 0.0853, 0.7292, 0.45], ["O", 0.369, 0.7884, 0.1638], ["Ga", 0.0935, 0.8308, 0.2738], ["Ga", 0.7056, 0.8673, 0.9119], ["Ga", 0.2989, 0.1763, 0.7241], ["O", 0.2092, 0.7254, 0.9607], ["O", 0.3597, 0.1601, 0.889], ["Ga", 0.08, 0.6912, 0.0509], ["Ga", 0.2503, 0.1051, 0.4527], ["Ga", 0.5568, 0.3702, 0.3369], ["O", 0.1773, 0.9853, 0.5475], ["O", 0.1034, 0.6519, 0.229], ["O", 0.0822, 0.6329, 0.7449], ["Ga", 0.6099, 0.5443, 0.5219], ["O", 0.0468, 0.5202, 0.0421], ["Ga", 0.375, 0.9521, 0.259], ["N", 0.7577, 0.1374, 0.1241], ["Ga", 0.7893, 0.7548, 0.1496], ["O", 0.3193, 0.5812, 0.3529], ["Ga", 0.0993, 0.1382, 0.8998], ["N", 0.9819, 0.395, 0.6153], ["O", 0.8037, 0.8765, 0.5279], ["N", 0.6018, 0.7002, 0.5805], ["Ga", 0.4819, 0.8187, 0.0548], ["Ga", 0.334, 0.4584, 0.8063], ["O", 0.3364, 0.7441, 0.5162], ["Ga", 0.0219, 0.2306, 0.6346], ["Ga", 0.7483, 0.7516, 0.628], ["O", 0.7225, 0.8663, 0.2691], ["O", 0.7473, 0.1942, 0.513], ["O", 0.8514, 0.5051, 0.8383], ["O", 0.5902, 0.5958, 0.8444], ["Ga", 0.1222, 0.9746, 0.7184], ["O", 0.7357, 0.025, 0.7209], ["O", 0.3785, 0.8928, 0.9409], ["Ga", 0.2263, 0.8918, 0.0216], ["Ga", 0.5284, 0.1135, 0.4377], ["O", 0.5875, 0.9694, 0.8817], ["O", 0.5783, 0.21, 0.7493], ["O", 0.2323, 0.8415, 0.7149], ["O", 0.1178, 0.4146, 0.3341], ["Ga", 0.2039, 0.5254, 0.2578], ["Ga", 0.8941, 0.5333, 0.0049], ["O", 0.2196, 0.4712, 0.5826], ["O", 0.9195, 0.258, 0.2822], ["O", 0.6565, 0.3919, 0.9756], ["O", 0.5225, 0.9677, 0.1255], ["O", 0.903, 0.7503, 0.2813], ["Ga", 0.9042, 0.1959, 0.0847], ["O", 0.2885, 0.2258, 0.5503], ["O", 0.7982, 0.2593, 0.7669], ["Ga", 0.7644, 0.1973, 0.3218], ["O", 0.4538, 0.4948, 0.5406], ["Ga", 0.5705, 0.0442, 0.7296], ["N", 0.0798, 0.8571, 0.1007], ["O", 0.0121, 0.0881, 0.1594], ["Ga", 0.003, 0.1061, 0.3417], ["O", 0.2432, 0.8614, 0.3349], ["O", 0.167, 0.9888, 0.8929], ["O", 0.3863, 0.0634, 0.3836], ["Ga", 0.6546, 0.2675, 0.0999], ["O", 0.3991, 0.0493, 0.6922], ["Ga", 0.2004, 0.8289, 0.5082], ["O", 0.9254, 0.092, 0.6515], ["N", 0.5347, 0.2732, 0.4857], ["Ga", 0.9867, 0.6307, 0.3622], ["N", 0.6912, 0.3355, 0.2529], ["O", 0.843, 0.0569, 0.3829], ["Ga", 0.421, 0.0716, 0.0204], ["O", 0.5079, 0.5604, 0.0999], ["O", 0.8867, 0.3472, 0.0182], ["N", 0.8932, 0.4982, 0.3709], ["O", 0.6159, 0.7539, 0.0166], ["N", 0.1362, 0.1554, 0.7337], ["O", 0.947, 0.6977, 0.9479], ["O", 0.0044, 0.8648, 0.7433], ["O", 0.1641, 0.1416, 0.3173], ["Ga", 0.147, 0.4074, 0.0026], ["Ga", 0.4845, 0.2679, 0.8736], ["Ga", 0.6601, 0.2889, 0.6175], ["Ga", 0.8585, 0.8855, 0.3683], ["O", 0.1449, 0.2424, 0.027], ["Ga", 0.1027, 0.4806, 0.6857], ["O", 0.4327, 0.3453, 0.2408], ["N", 0.8035, 0.8963, 0.0509], ["Ga", 0.9553, 0.9546, 0.0445], ["O", 0.4761, 0.8459, 0.3645], ["O", 0.6245, 0.0931, 0.3089], ["Ti", 0.9433, 0.7263, 0.7789], ["Ga", 0.8478, 0.1099, 0.803], ["Ga", 0.5189, 0.8417, 0.5287], ["O", 0.1804, 0.4256, 0.8381], ["O", 0.4837, 0.8335, 0.7034], ["Ga", 0.3231, 0.584, 0.5519], ["O", 0.7795, 0.7857, 0.7913], ["O", 0.0114, 0.9387, 0.3595]]}, "run_times": ["r²SCAN and HSE06 on the channel's crystal in our DFT code (8 atoms): 44 s on 16 vCPUs (Intel Xeon).", "melt, quench and vibrations of the glass with PET-MAD, 6 runs (123 atoms): 1,016 to 3,246 s each on 4 vCPUs (AMD EPYC, Intel Xeon).", "r²SCAN relaxation of the glass in our DFT code, 6 runs (123 atoms): 162 to 761 s each on 16 vCPUs (AMD EPYC, Intel Xeon).", "levels of the glass in our DFT code, once with HSE06 and twice with dielectric-dependent PBE0, 6 runs (123 atoms): 412 to 1,396 s each on 16 vCPUs (AMD EPYC, Intel Xeon).", "melt and quench of the insulator on the channel with PET-MAD, 10 runs (254 atoms): 1,051 to 1,537 s each on 16 vCPUs (AMD EPYC).", "r²SCAN relaxation of the stack in our DFT code, 10 runs (254 atoms): 310 to 582 s each on 16 vCPUs (AMD EPYC, Intel Xeon)."]}